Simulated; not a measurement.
{"formula": "ZrPt", "space_group": "Cmcm", "property": "phonon-limited electrical resistivity", "method": {"name": "An attempt at harmonic phonons and their coupling to the electrons by linear response in PBEsol, with spin–orbit coupling", "program": "dft", "known_error": "In our tests on 16 heavy metals it gave 0.6 to 1.3 times the measured resistivities, and typically 0.85 times."}, "notes": ["The second relaxation has no spin–orbit coupling.", "It's in PBEsol since the DFT code's linear response in r²SCAN doesn't take spin–orbit coupling."], "structure": {"cell": {"a": 3.441, "b": 10.397, "c": 4.28}, "sites": [["Zr", "4c", 0, 0.1411, 0.25], ["Pt", "4c", 0, 0.4077, 0.25]], "relaxed_in": "r²SCAN", "starting_structure": "a calculated one from the Materials Project"}, "values": {"resistivity_300K_microohm_cm": null}, "ground_state": {"method": "r²SCAN", "program": "dft", "energy_above_hull_meV_per_atom": 0, "magnetic_order": "none"}, "notes_on_the_results": {"notes": ["No value is given. In PBEsol it has an imaginary harmonic phonon, of 4.1i meV at q = (0.5, 0.5, 0.5) in the reciprocal axes of the cell that is given. The crystal may distort, or be held by its atoms' own motion, or the functional may be wrong. A mode this small can also come from too few k-points. Over the two modes of that frequency, Pt has 57% of the atoms' mean square displacement and Zr 43%. That displacement is 58% along a and 40% along c. Of the mean square motion between Pt and its nearest neighbours (Zr and Pt), 3% is along the bonds and the rest across them. The run stops at the first phonon past about 2.5i meV, so any that it hadn't reached may be more strongly imaginary. There were 2 runs, in which the phonons' mesh, the k-points and the Fermi surface's mesh stood for supercells of the following widths. At 13, 38 and 103 Å, a calculated phonon was imaginary, at 0.9i meV. At 14, 29 and 116 Å, a calculated phonon was imaginary, at 4.1i meV. For the linear response, the crystal was first relaxed again in PBEsol, where its volume is 2.4% smaller."]}, "run_times": {"this_property": ["PBEsol single point (4 atoms, 144 k-points): 6 s on 4 vCPUs (AMD EPYC).", "PBEsol relaxation (4 atoms, 480 k-points, 6 steps): 15 s on 4 vCPUs (AMD EPYC).", "PBEsol relaxation (4 atoms, 3,000 k-points, 6 steps): 17 s on 16 vCPUs (AMD EPYC).", "PBEsol+SOC DFPT electron–phonon coupling with its ground state, Boltzmann resistivity and Eliashberg equations, stopped early after an imaginary phonon, 2 runs (4 atoms, 36-point q-mesh): 6.2 min (288 k-points) and 52 min (972 k-points) on 60 vCPUs (AMD EPYC).", "Together these used 58 vCPU-hours."]}}